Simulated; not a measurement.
{"formula": "Sr2AgSb", "space_group": "Amm2", "property": "Mössbauer parameters", "of": {"nucleus": "121Sb"}, "method": {"name": "r²SCAN+rVV10", "program": "dft", "known_error": "In our tests its isomer shifts missed 16 measured ones by 0.5 mm/s on average, and its quadrupole couplings missed 83 measured ones of various elements, three of them Sb's, by 10% in the median."}, "notes": ["The parameters are for atoms at rest. Velocities are for the γ ray of 37.13 keV. The coupling is eQVzz, for the ground level's tabulated quadrupole moment Q of −543 mb (Stone, IAEA, INDC(NDS)-0833, 2021).", "The isomer shift is against InSb, from the density at the nucleus by a straight line that is fitted to the measured shifts of 16 sites. In our tests that line put InSb itself at +0.47 mm/s, and not at zero. How well it ranks similar crystals hasn't been tested.", "Spin–orbit coupling is left out, which can move the gradients at and beside Sb. In our tests it moved some heavy elements' by next to nothing, and Bi's in Bi₂Se₃ by over half."], "caution": "The crystal's structure or ground state is in some doubt; see the notes after the results.", "structure": {"cell": {"a": 4.74, "b": 4.523, "c": 12.088}, "sites": [["Sr", "2a", 0, 0, 0], ["Sr", "2b", 0.5, 0, 0.2782], ["Ag", "2a", 0, 0, 0.7156], ["Sb", "2b", 0.5, 0, 0.5621]], "relaxed_in": "r²SCAN+rVV10", "starting_structure": "a calculated one from the Alexandria database"}, "values": {"sites": {"Sb": {"isomer_shift_mm_per_s": 1.24, "quadrupole_coupling_mm_per_s": 5.27, "Vzz_1e21_V_per_m2": -12.0, "asymmetry": 0.13, "Vzz_axis": "along b"}}}, "ground_state": {"method": "r²SCAN+rVV10", "program": "dft", "energy_above_hull_meV_per_atom": 101, "magnetic_order": "none"}, "notes_on_the_results": {"notes": ["By Löwdin's projections, Sb's valence shell holds 1.49 s and 4.07 p electrons, of which the p orbital along the axis of Vzz holds 1.40 electrons, and the two across it 1.33 each on average. These counts move charge from anions to cations, so they compare only between sites with like neighbours, and to about 0.03 electron. In our tests an imbalance of under 0.2 electron followed the gradient poorly. In a few test crystals an s electron was worth about −19 mm/s of shift, and a p electron +1.", "The remaining notes are on the crystal's structure and ground state.", "Another structure of this formula, one built by analogy with a form of Sr₂AuSb, in space group Fm-3m, lies 16 meV per atom below the crystal.", "The ground state's bands, in r²SCAN+rVV10, touch or overlap only slightly, and that functional can close a real gap."]}, "run_times": {"this_property": ["r²SCAN+rVV10 single point with electric field gradients, 2 runs (4 atoms): 21 s (3,240 k-points) and 32 s (8,400 k-points) on 16 vCPUs.", "r²SCAN+rVV10 single point (4 atoms, 1,600 k-points): 19 s on 16 vCPUs (Intel Xeon).", "Together these used 19 vCPU-minutes."]}}